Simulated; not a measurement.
{"formula": "Rb3Sr2PaO6", "space_group": "C2/m", "property": "orbital make-up of the electronic states", "method": {"name": "r²SCAN, with Löwdin's projections of the states", "program": "our DFT code", "known_error": "In our tests on 61 crystals, our DFT code and VASP agreed within 0.05 eV on a centre and 1 point on a share nine times in ten, but another choice of orbitals often changes a share by 10 to 60% of itself, and typically moves a centre by 0.1 eV, or by 0.3 for an early metal's d and 0.7 for a metal's p."}, "notes": ["Our DFT code projects the states on free atoms' orbitals, made orthogonal by Löwdin's method, and our own script averages over energy, so counts and shares are approximate.", "A shell's centre is the mean energy of the middle 80% of its filled states, over all its element's atoms, and its marks are the means around their 10% and 90% points. Its count includes its share of the bonds, so a formally empty shell has one too.", "What a shell has below the lowest energy that is counted, as in the 2s bands of N, O and F, is left out, so its count can be short.", "Energies are from the valence-band top, and states are counted down to −12 eV, or −17 for Rb 4p. A shell may have gaps between its marks, so its centre is a mean and needn't be a level. Weight in a distant band can pull a mark far out, and the centre too.", "In reality the 5f states of Pa are much changed by spin–orbit coupling and by correlation, which are left out, so their figures are only a rough guide.", "The shares of the highest filled and the lowest empty state are means over any states that are degenerate with them. Those within 0.3 eV can differ, since a flatter band nearby can outweigh that state.", "The rest of the states lies in shells that aren't named, such as most elements' outer s, or in no orbital, as between the atoms. Most metals' empty p shells aren't projected on, so their neighbours' counts and shares take in part of that weight.", "The empty d shell of Sr is projected on for the shares, and not for the counts.", "The d shells of Sr and Pa are wide enough to take in part of the neighbours' states, so their weight in the filled states can be too high.", "These states are calculated without spin–orbit coupling, which would split Rb 4p.", "The remaining notes are on the crystal's structure and ground state.", "Few compounds of Pa have been made, so a missing competing phase is likelier than usual.", "Where empty 5f levels set the gap, that in r²SCAN can be far narrower than a hybrid functional's, and we haven't tested it against measurement.", "With spin–orbit coupling a gap in r²SCAN is usually too narrow, so it needn't be nearer the real one than the gap without."], "values": {"filled_shells": {"Rb 4p": {"electrons_per_atom": 6.0, "centre_eV": -10.11, "lower_mark_eV": -10.7, "upper_mark_eV": -9.8}, "Pa 6d": {"electrons_per_atom": 1.7, "centre_eV": -2.05, "lower_mark_eV": -2.5, "upper_mark_eV": -1.5}, "Pa 5f": {"electrons_per_atom": 1.5, "centre_eV": -0.96, "lower_mark_eV": -1.5, "upper_mark_eV": -0.2}, "O 2p": {"electrons_per_atom": 5.1, "centre_eV": -1.12, "lower_mark_eV": -2.2, "upper_mark_eV": -0.2}}, "shares_within_0.3_eV_of_the_valence_band_top_percent": {"O 2p": 84, "Pa 5f": 4, "Sr 4d": 3, "the rest": 9}, "shares_within_0.3_eV_of_the_conduction_band_bottom_percent": {"Pa 5f": 92, "Sr 4d": 4, "O 2p": 1, "the rest": 4}, "shares_of_the_highest_filled_state_percent": {"O 2p": 85, "Pa 5f": 4, "Sr 4d": 2, "the rest": 10}, "shares_of_the_lowest_empty_state_percent": {"Pa 5f": 87, "Sr 4d": 6, "O 2p": 1, "the rest": 6}}, "structure": {"cell": {"a": 6.362, "b": 11.004, "c": 6.841, "beta": 108.03}, "sites": [["Rb", "2a", 0, 0, 0], ["Rb", "4g", 0, 0.3295, 0], ["Sr", "4h", 0, 0.1665, 0.5], ["Pa", "2d", 0, 0.5, 0.5], ["O", "4i", 0.2688, 0, 0.6846], ["O", "8j", 0.2079, 0.3533, 0.6831]], "relaxed_in": "r²SCAN", "starting_structure": "a calculated one from the Alexandria database"}, "ground_state": {"method": "r²SCAN", "program": "our DFT code", "energy_above_hull_meV_per_atom": 0, "magnetic_order": "none"}, "notes_on_the_results": {"notes": ["The highest energy at which Rb 4p holds most of the states is −9.66 eV, and the next band begins 7.10 eV above that."]}, "run_times": {"this_property": ["Our DFT code, r²SCAN single point with density of states, 2 runs (12 atoms, 100 k-points, 1,089-point k-mesh for the density of states): 47 to 82 s each on 16 vCPUs (Intel Xeon).", "Of these, the runs added for the analysis of the shells (methods run: r²SCAN) used 22 vCPU-minutes.", "Of these, the runs added for the analysis of the band edges (methods run: r²SCAN) used 13 vCPU-minutes.", "A calculation may also rest on runs that weren't added for it."]}}